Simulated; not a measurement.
{"formula": "AuS2Cl2", "space_group": "P-1", "property": "Bader charges", "method": {"name": "r²SCAN+rVV10, with Bader's analysis of the density", "program": "our DFT code", "known_error": "In our tests on over 100 crystals, our DFT code's and VASP's mean charges of an element differed by 0.01 e in the median, and by about 0.3 e at most, in perchlorates, where our DFT code's match a calculation with all the electrons."}, "notes": ["Sites are numbered by element in the order of the structure's list, and are given only where an element's atoms differ by 0.05 e or more.", "A Bader charge is not an oxidation state: in a salt it's usually smaller, and in an alloy it also counts how the atoms share the space.", "Our own script averages the atoms' charges, and gives any maximum of the density on a bond between two like atoms of a non-metal or metalloid to those atoms.", "The values leave out spin–orbit coupling."], "caution": "The crystal's structure or ground state is in some doubt; see the notes after the results.", "structure": {"cell": {"a": 6.133, "b": 6.311, "c": 7.86, "alpha": 95.19, "beta": 114.05, "gamma": 109.93}, "sites": [["Au", "2i", 0.1977, 0.3407, 0.0201], ["S", "2i", 0.0746, 0.0977, 0.4159], ["S", "2i", 0.2199, 0.0326, 0.8463], ["Cl", "2i", 0.1829, 0.6597, 0.2243], ["Cl", "2i", 0.4316, 0.6478, 0.7286]], "relaxed_in": "r²SCAN+rVV10", "starting_structure": "a calculated one from the Alexandria database"}, "values": {"mean_charges_e": {"Au": 0.63, "S": 0.06, "Cl": -0.37}, "charges_of_unlike_sites_e": {"S1": 0.11, "S2": 0.01, "Cl1": -0.34, "Cl2": -0.4}, "mean_basin_volumes_Å3": {"Au": 20.5, "S": 23.9, "Cl": 28.7}}, "ground_state": {"method": "r²SCAN+rVV10", "program": "our DFT code", "energy_above_hull_meV_per_atom": 0, "magnetic_order": "none"}, "notes_on_the_results": {"notes": ["The remaining notes are on the crystal's structure and ground state.", "In our tests on compounds of Rh, Ir, Pd, Pt or Au with oxygen or a halogen, so narrow a gap in r²SCAN+rVV10 was typically 45 to 65% narrower than HSE06's, which may itself be too wide."]}, "run_times": {"this_property": ["Our DFT code, r²SCAN+rVV10 single point with Bader charges (10 atoms, 180 k-points): 9 s on 16 vCPUs (AMD EPYC)."]}}